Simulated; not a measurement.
{"formula": "La5Ir2Ag", "space_group": "I4/mcm", "property": "Bader charges", "method": {"name": "r²SCAN, with Bader's analysis of the density", "program": "our DFT code", "known_error": "In our tests on over 100 crystals, our DFT code's and VASP's mean charges of an element differed by 0.01 e in the median, and by about 0.3 e at most, in perchlorates, where our DFT code's match a calculation with all the electrons."}, "notes": ["A Bader charge is not an oxidation state: in a salt it's usually smaller, and in an alloy it also counts how the atoms share the space.", "Our own script averages the atoms' charges, and gives any maximum of the density on a bond between two like atoms of a non-metal or metalloid to those atoms.", "Electrons between the atoms, as in an electride, count as an atom's unless the density has a maximum there.", "The values leave out spin–orbit coupling."], "caution": "The crystal's structure or ground state is in some doubt; see the notes after the results.", "structure": {"cell": {"a": 8.052, "c": 14.28}, "sites": [["La", "4c", 0, 0, 0], ["La", "16l", 0.1607, 0.6607, 0.1312], ["Ir", "8h", 0.3607, 0.8607, 0], ["Ag", "4a", 0, 0, 0.25]], "relaxed_in": "r²SCAN", "starting_structure": "a calculated one from the Alexandria database"}, "values": {"mean_charges_e": {"La": 1.13, "Ir": -2.04, "Ag": -1.56}, "mean_basin_volumes_Å3": {"La": 26.5, "Ir": 30.7, "Ag": 37.7}}, "ground_state": {"method": "r²SCAN", "program": "our DFT code", "energy_above_hull_meV_per_atom": 14, "magnetic_order": "ferromagnetic"}, "notes_on_the_results": {"notes": ["The remaining notes are on the crystal's structure and ground state.", "DFT often gives a metal weak moments that the real one lacks, so this one's may not be real."]}, "run_times": {"this_property": ["Our DFT code, r²SCAN single point with Bader charges (16 atoms, 200 k-points, spin-polarised): 44 s on 16 vCPUs (AMD EPYC)."]}}